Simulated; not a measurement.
{"formula": "Ni2ZrSn", "space_group": "Fm-3m", "property": "vacancy", "of": {"defect": "Ni vacancy", "charge": 0}, "method": {"name": "r²SCAN supercell, relaxed in a fixed cell", "program": "dft", "known_error": "In 25 pure metals the vacancy's energy was 0.3 eV from the measured one on average and up to 1.1 eV off; no alloy or metallic compound was checked, and of magnetic compounds only two oxides, whose O vacancies were 0.3 and 0.9 eV too high."}, "notes": ["It is in a supercell of 64 atoms that repeats every 10.8 Å.", "In the compound the chemical potential of Ni is at most its element's, and wherever it is lower, the vacancy costs less by as much.", "The values leave out spin–orbit coupling.", "The remaining notes are on the crystal's structure and ground state.", "A real form can lie above another if it is made at high pressure or temperature. DFT can also misrank two forms, as r²SCAN puts rutile above anatase, and hcp Co above bcc."], "structure": {"cell": {"a": 6.264}, "sites": [["Ni", "8c", 0.25, 0.25, 0.25], ["Zr", "4a", 0, 0, 0], ["Sn", "4b", 0.5, 0.5, 0.5]], "relaxed_in": "r²SCAN", "starting_structure": "a measured one from the Crystallography Open Database"}, "values": {"formation_energy_with_its_atom_put_in_its_element_eV": 0.09, "the_same_with_no_atom_moved_eV": 0.25, "element_as": "ferromagnetic fcc Ni (space group Fm-3m)", "change_of_net_moment_muB": 0.0}, "ground_state": {"method": "r²SCAN", "program": "dft", "energy_above_hull_meV_per_atom": 76, "magnetic_order": "none"}, "notes_on_the_results": {"notes": ["Relaxing moves the nearest atoms: 4 Zr by 0.10 Å inwards; 4 Sn by 0.04 Å outwards; 6 Ni by 0.02 Å inwards.", "A learned potential (PET-OMat) gave DFT its first guess, and found no other low minimum by pushing the atoms around this vacancy.", "The remaining notes are on the crystal's structure and ground state.", "Another structure of this formula, one from Alexandria in space group P6_3/mmc, lies 31 meV per atom below the crystal."]}, "run_times": {"this_property": ["The learned potential PET-OMat, relaxations of a supercell with a vacancy (63 atoms, 1 defect position): 24 s on 16 vCPUs (Intel Xeon).", "r²SCAN relaxation in a fixed cell, 2 runs (3×3×3 k-mesh): 41 s (64 atoms, 4 steps) and 55 s (63 atoms, 5 steps) on 16 vCPUs (Intel Xeon).", "r²SCAN single point, 4 runs (63 atoms): from 29 s (3×3×3 k-mesh) to 3.3 min (6×6×6 k-mesh) on 16 vCPUs (Intel Xeon), summing to 7.4 min.", "r²SCAN single point, 2 runs (4 atoms): 6 s (432 k-points) and 12 s (3,456 k-points) on 4 vCPUs (Intel Xeon).", "Together these used 2.5 vCPU-hours.", "Its runs, timed or not, include those on the perfect crystal, but not any shared ones behind its element's energy."]}}